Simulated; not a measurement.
{"formula": "TaMnFeGa", "space_group": "F-43m", "property": "magnetocrystalline anisotropy and orbital moments", "method": {"name": "r²SCAN with spin–orbit coupling, by second variation with a local stand-in for r²SCAN's exchange–correlation kernel in the spins' response", "program": "dft", "known_error": "We haven't tested its orbital moments against measurements."}, "notes": ["Orbital moments are means over a site's atoms, within atomic spheres, in second variation, and positive where parallel to the atom's spin.", "The finest k-mesh has 729 points, with 44 empty bands and a smearing of 0.1 eV.", "The remaining notes are on the crystal's structure and ground state.", "r²SCAN puts the magnetic metals Cr, Fe and Co too low in energy beside many of their compounds, so one that has been made can seem unstable, most of all where that element is among its competing phases.", "r²SCAN can give a metal moments that are too large, or that the real one lacks, and can choose the wrong order."], "values": {"anisotropy_constant_MJ_per_m3": null, "spin_magnetisation_T": 1.01, "orbital_moments_μB": {"spins along a": {"Ta": -0.044, "Fe": 0.073, "Ga": 0.003}}}, "structure": {"cell": {"a": 6.1}, "sites": [["Ta", "4a", 0, 0, 0], ["Mn", "4c", 0.25, 0.25, 0.25], ["Fe", "4d", 0.75, 0.75, 0.75], ["Ga", "4b", 0.5, 0.5, 0.5]], "relaxed_in": "r²SCAN", "starting_structure": "a calculated one from the Open Quantum Materials Database"}, "ground_state": {"method": "r²SCAN", "program": "dft", "energy_above_hull_meV_per_atom": 107, "magnetic_order": "ferrimagnetic"}, "notes_on_the_results": {"notes": ["Spin–orbit coupling is added to the collinear state by second variation. In r²SCAN the spin moments within atomic spheres are Ta −0.59, Mn 3.32, Fe 2.56 μB.", "The crystal and its order are cubic, so to second order in the coupling no direction is favoured. The fourth-order constant that is left isn't calculated. In a metal it is usually some hundredths of a MJ/m³, but can be much more where an atom has a large orbital moment."]}, "run_times": {"this_property": ["r²SCAN single point with force-theorem magnetic anisotropy (4 atoms, 9×9×9 k-mesh, spin-polarised): 33 s on 4 vCPUs (AMD EPYC)."]}}